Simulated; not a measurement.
{"formula": "SrCuSi4O10", "space_group": "P4/ncc", "property": "magnetic ground state among collinear orders", "method": {"name": "r²SCAN", "program": "dft", "known_error": "On insulators without a U in our tests, it told rightly whether a magnet has a net moment or is an antiferromagnet in 124 of 135, missed measured ordered moments by 0.4 μB on average, and gave an order to 9 of 22 that really have none. Its competing phases and elements may have used one too. Put on one zero, their energies agreed within 0.13 meV per atom in nine of ten, but about one magnetic run in fifty ended in another state."}, "notes": ["The moments are spins alone, and a site's is that within a sphere whose radius is about 0.4 of its atom's shortest bond.", "A label such as O3 counts that element's sites, in the structure's order.", "This is the lowest state found from nine collinear starts."], "caution": "Some of these results are doubtful; see the notes after them.", "values": {"magnetic_order": "ferromagnetic", "kind_of_order_is_decided_in_this_method": false, "net_moment_μB_per_formula_unit": 1.0, "magnetisation_T": 0.055, "site_moments_μB": {"Cu": 0.71, "O3": 0.06}}, "structure": {"origin_choice": 2, "cell": {"a": 7.378, "c": 15.669}, "sites": [["Sr", "4b", 0.75, 0.25, 0], ["Cu", "4c", 0.25, 0.25, 0.0887], ["Si", "16g", 0.008, 0.069, 0.3495], ["O", "8f", 0.5341, 0.4659, 0.25], ["O", "16g", -0.0013, 0.2132, 0.8695], ["O", "16g", 0.0158, 0.1356, 0.0863]], "relaxed_in": "r²SCAN", "starting_structure": "a measured one from the Crystallography Open Database"}, "ground_state": {"method": "r²SCAN", "program": "dft", "energy_above_hull_meV_per_atom": 5}, "notes_on_the_results": {"notes": ["The lowest orders that were compared lie within 1 meV per magnetic atom of each other, so in this method the crystal would order only below about 10 K, if at all, unless other pairs of spins couple more strongly.", "The magnetic order is undecided, since the lowest states are too close to rank with confidence. One of them has opposed spins and no net moment, and the values are for another.", "Without a U, the gap in r²SCAN of a compound with moments on an open d shell can be several times too narrow."]}}